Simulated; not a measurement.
{"formula": "Zr4SnSbN2", "space_group": "P-6m2", "property": "Mössbauer parameters", "of": {"nucleus": "121Sb"}, "method": {"name": "r²SCAN", "program": "dft", "known_error": "In our tests its isomer shifts missed 16 measured ones by 0.5 mm/s on average, and its quadrupole couplings missed 83 measured ones of various elements, three of them Sb's, by 10% in the median."}, "notes": ["The parameters are for atoms at rest. Velocities are for the γ ray of 37.13 keV. The coupling is eQVzz, for the ground level's tabulated quadrupole moment Q of −543 mb (Stone, IAEA, INDC(NDS)-0833, 2021).", "The isomer shift is against InSb, from the density at the nucleus by a straight line that is fitted to the measured shifts of 16 sites. In our tests that line put InSb itself at +0.47 mm/s, and not at zero. How well it ranks similar crystals hasn't been tested.", "Spin–orbit coupling is left out, which can move the gradients at and beside Sn and Sb. In our tests it moved some heavy elements' by next to nothing, and Bi's in Bi₂Se₃ by over half."], "values": {"sites": {"Sb": {"isomer_shift_mm_per_s": 0.83, "quadrupole_coupling_mm_per_s": 5.26, "Vzz_1e21_V_per_m2": -12.0, "asymmetry": 0, "Vzz_axis": "along c"}}}, "structure": {"cell": {"a": 3.403, "c": 13.896}, "sites": [["Zr", "2g", 0, 0, 0.3412], ["Zr", "2h", "1/3", "2/3", 0.1695], ["Sn", "1a", 0, 0, 0], ["Sb", "1d", "1/3", "2/3", 0.5], ["N", "2i", "2/3", "1/3", 0.2547]], "relaxed_in": "r²SCAN", "starting_structure": "a calculated one from the Open Quantum Materials Database"}, "ground_state": {"method": "r²SCAN", "program": "dft", "energy_above_hull_meV_per_atom": 114, "magnetic_order": "none"}, "notes_on_the_results": {"notes": ["By Löwdin's projections, Sb's valence shell holds 1.54 s and 3.63 p electrons, of which the p orbital along the axis of Vzz holds 1.31 electrons, and the two across it 1.16 each on average. These counts move charge from anions to cations, so they compare only between sites with like neighbours, and to about 0.03 electron. In our tests an imbalance of under 0.2 electron followed the gradient poorly. In a few test crystals an s electron was worth about −19 mm/s of shift, and a p electron +1."]}, "run_times": {"this_property": ["r²SCAN single point with electric field gradients (8 atoms, 3,456 k-points): 16 s on 16 vCPUs (Intel Xeon).", "r²SCAN single point with electric field gradients (8 atoms, 1,805 k-points): 18 s on 4 vCPUs (AMD EPYC).", "r²SCAN single point (8 atoms, 900 k-points): 17 s on 4 vCPUs (AMD EPYC).", "Together these used 6.6 vCPU-minutes."]}}